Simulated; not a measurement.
{"formula": "Cs2B12Br12", "space_group": "R-3", "property": "spin–orbit splittings at the band edges", "method": {"name": "r²SCAN with spin–orbit coupling", "program": "dft", "known_error": "In our tests on 11 semiconductors with no atom heavier than tellurium, r²SCAN's split-off energies were typically 5% under the measured ones (in Carrier and Wei, arXiv:cond-mat/0403409), while its gaps are usually too narrow, and its spin splittings have had only one test against measurement (Sakano et al., arXiv:1205.3005)."}, "notes": ["The bands, and so the gap, were made self-consistent with spin–orbit coupling, with no atom moved.", "The crystal has an inversion, which with time reversal keeps every level twofold, so no band's spins are split.", "The remaining notes are on the crystal's structure and ground state.", "The gap in r²SCAN+rVV10 is typically 20 to 30% too narrow, by our tests."], "values": {"r²SCAN_gap_without_the_coupling_eV": 3.19, "r²SCAN_gap_with_the_coupling_eV": 3.16, "valence_top_at": "Γ", "conduction_bottom_at": "Γ", "valence_spin_splitting_meV": 0, "valence_spin_splitting_coefficient_α_eV_Å": 0, "conduction_spin_splitting_meV": 0, "conduction_spin_splitting_coefficient_α_eV_Å": 0}, "structure": {"cell": {"a": 9.819, "c": 46.512}, "sites": [["Cs", "6c", 0, 0, 0.1269], ["Cs", "6c", 0, 0, 0.2874], ["B", "18f", 0.0218, 0.1142, 0.529], ["B", "18f", 0.034, 0.9163, 0.9712], ["B", "18f", 0.036, 0.1839, 0.493], ["B", "18f", 0.0549, 0.8641, 0.0069], ["Br", "18f", 0.0162, 0.745, 0.1833], ["Br", "18f", 0.0409, 0.2582, 0.6508], ["Br", "18f", 0.0436, 0.2446, 0.5622], ["Br", "18f", 0.0713, 0.8192, 0.9377]], "relaxed_in": "r²SCAN+rVV10", "starting_structure": "a calculated one from the Materials Project"}, "ground_state": {"method": "r²SCAN+rVV10", "program": "dft", "energy_above_hull_meV_per_atom": 0, "magnetic_order": "none"}, "notes_on_the_results": {"notes": ["Without the coupling, neither edge is a threefold level that lies clear of the other bands, so no split-off energy is given."]}, "run_times": {"this_property": ["r²SCAN single point, 2 runs (52 atoms): 9 s (16 k-points) and 13 s (32 k-points) on 16 vCPUs (AMD EPYC).", "r²SCAN single point with band energies, 2 runs (52 atoms, 16 k-points): 11 s (bands at 3 k-points) and 29 s (bands at 33 k-points) on 16 vCPUs (AMD EPYC).", "r²SCAN+SOC single point with band energies (52 atoms, 16 k-points, with a search for the band edges over many further k-points): 36 s on 16 vCPUs (AMD EPYC).", "Together these used 26 vCPU-minutes."]}}